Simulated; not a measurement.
{"formula": "C12H16CoN2O8", "space_group": "Imm2", "property": "Bader charges", "method": {"name": "r²SCAN+rVV10, with Bader's analysis of the density", "program": "our DFT code", "known_error": "In our tests on over 100 crystals, our DFT code's and VASP's mean charges of an element differed by 0.01 e in the median, and by about 0.3 e at most, in perchlorates, where our DFT code's match a calculation with all the electrons."}, "notes": ["Sites are numbered by element in the order of the structure's list, and are given only where an element's atoms differ by 0.05 e or more.", "A Bader charge is not an oxidation state: in a salt it's usually smaller, and in an alloy it also counts how the atoms share the space.", "Our own script averages the atoms' charges, and gives any maximum of the density on a bond between two like atoms of a non-metal or metalloid to those atoms.", "The remaining notes are on the crystal's structure and ground state.", "Without a U, the gap in r²SCAN+rVV10 of a compound with moments on an open d shell can be several times too narrow.", "r²SCAN+rVV10 can choose the wrong magnetic order, or give one to a crystal that really has none."], "caution": "The crystal's structure or ground state is in some doubt; see the notes after the results.", "structure": {"cell": {"a": 9.365, "b": 10.174, "c": 7.109}, "sites": [["N", "2a", 0, 0, -0.012], ["N", "2a", 0, 0, 0.381], ["H", "4c", 0.2205, 0, 0.0072], ["H", "4c", 0.2215, 0, 0.3593], ["H", "4d", 0, 0.2572, 0.3971], ["H", "4d", 0, 0.3777, 0.695], ["H", "8e", 0.1454, 0.2106, 0.7952], ["H", "8e", 0.2378, 0.1594, 0.6172], ["Co", "2a", 0, 0, 0.6846], ["C", "4c", 0.1217, 0, 0.0866], ["C", "4c", 0.1219, 0, 0.2818], ["C", "4d", 0, 0.3509, 0.0479], ["C", "4d", 0, 0.3637, 0.3955], ["C", "4d", 0, 0.4313, 0.2251], ["C", "4d", 0, 0.4318, 0.5644], ["O", "8e", 0.1192, 0.3181, 0.9801], ["O", "8e", 0.1518, 0.1443, 0.6949]], "relaxed_in": "r²SCAN+rVV10", "starting_structure": "a measured one from the Crystallography Open Database"}, "values": {"mean_charges_e": {"N": -1.3, "H": 0.37, "Co": 1.47, "C": 0.45, "O": -1.28}, "charges_of_unlike_sites_e": {"H1": 0.13, "H2": 0.13, "H3": 0.07, "H4": 0.08, "H5": 0.65, "H6": 0.65, "C1": 0.55, "C2": 0.53, "C3": 1.73, "C4": -0.03, "C5": -0.04, "C6": -0.05}, "mean_basin_volumes_Å3": {"N": 12.3, "H": 3.6, "Co": 9.0, "C": 9.6, "O": 16.6}}, "ground_state": {"method": "r²SCAN+rVV10", "program": "our DFT code", "energy_above_hull_meV_per_atom": 151, "magnetic_order": "antiferromagnetic"}, "notes_on_the_results": {"notes": ["The remaining notes are on the crystal's structure and ground state.", "In its magnetic order, a distortion strains the crystal by up to 0.4% and shifts atoms by up to 0.01 Å, which is averaged out in the structure that is given."]}, "run_times": {"this_property": ["Our DFT code, r²SCAN+rVV10 single point with Bader charges (78 atoms, 72 k-points, spin-polarised): 3.4 min on 16 vCPUs (AMD EPYC)."]}}